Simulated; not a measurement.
{"formula": "Tl2PuCl6", "space_group": "C2/m", "property": "relaxed structure and formation energy", "method": {"name": "r²SCAN+rVV10", "program": "dft", "known_error": "On compounds of Pa to Cm in our tests, with or without rVV10, it missed over 50 measured formation enthalpies by 0.07 to 0.08 eV per atom and 147 volumes by 2.2% on average."}, "notes": ["A learned potential took the relaxation's first steps, and DFT finished it. No distortion of lower symmetry was looked for, except any that an order of spins or orbitals brings, so the crystal may be unstable against one.", "The values with spin–orbit coupling rest on a further run, with no atom moved and the spins started along c. All the others leave it out. With Pa to Cm we haven't tested the coupling's effect on the formation energy against measurement, and it can differ much between functionals and between programs.", "The hull is built from a list of measured and predicted phases of these elements, in the same method. Most of those were relaxed by a learned potential and then loosely by DFT, which in a few left the potential's cell as it was.", "In our tests the cohesive energies of Th to Cm missed by up to 1 eV per atom.", "Without spin–orbit coupling, which lowers free atoms of Tl, Pb, Bi and Po, the cohesive energy is too high.", "The density takes Pu's mass number as 244.", "A label such as Cl1 counts that element's sites, in the structure's order.", "A partly filled 5f shell has several states in r²SCAN, and a calculation can end in one that is up to 0.1 eV per atom above the lowest, with another gap and another ranking of the magnetic orders.", "The moments on plutonium are the spins alone, without the orbital moment, which opposes the spin and is usually as large or larger. The real moments on plutonium, and their order, may be quite different, or they may vanish.", "Plutonium has no stable isotope, so this crystal is radioactive.", "r²SCAN+rVV10 can choose the wrong magnetic order, or give one to a crystal that really has none."], "caution": "Some of these results are doubtful; see the notes after them.", "values": {"formation_energy_eV_per_atom": -1.77, "energy_above_hull_meV_per_atom": 0, "cohesive_energy_eV_per_atom": 3.58, "band_gap_eV": 1.13, "gap_is_direct": false, "least_direct_gap_eV": 1.24, "density_g_per_cm3": 5.49, "volume_Å3_per_atom": 29.07, "magnetic_order": "ferromagnetic", "kind_of_order_is_decided_in_this_method": false, "net_moment_μB_per_formula_unit": 4.0, "formation_energy_with_spin_orbit_eV_per_atom": -1.742, "band_gap_with_spin_orbit_eV": 1.14, "dimensions_of_bonding": 3, "is_polar": false, "nearest_neighbours_Å": {"Pu–Cl": 2.58, "Tl–Cl": 3.23}, "neighbours": {"Tl": "9 Cl at 3.23 to 3.76 Å [3 more Cl at 4.06 to 4.15 Å]", "Pu": "6 Cl (2 at 2.58 and 4 at 2.60 Å) [PuCl₆ octahedron, angles 86 to 94°]", "Cl1": "1 Pu at 2.58 Å and 3 Tl (1 at 3.26 and 2 at 3.58 Å)", "Cl2": "1 Pu at 2.60 Å and 3 Tl (1 at 3.23, 1 at 3.31 and 1 at 3.76 Å)"}, "lowest_mixture_of_other_formulas": [{"formula": "Tl2PuCl5", "space_group": "Pnma", "share_of_atoms": 0.444, "formation_energy_eV_per_atom": -1.904, "structure_is_from": "Alexandria"}, {"formula": "PuCl4", "space_group": "C2/c", "share_of_atoms": 0.278, "formation_energy_eV_per_atom": -2.151, "structure_is_by_analogy": true}, {"formula": "Tl2Cl3", "space_group": "Pnma", "share_of_atoms": 0.278, "formation_energy_eV_per_atom": -1.147, "structure_is_from": "the Materials Project"}], "energy_above_that_mixture_meV_per_atom": -8}, "structure": {"cell": {"a": 12.259, "b": 7.047, "c": 7.402, "beta": 125.07}, "sites": [["Tl", "4i", 0.2353, 0, 0.7256], ["Pu", "2a", 0, 0, 0], ["Cl", "4i", 0.2539, 0, 0.1835], ["Cl", "8j", 0.0404, 0.2514, 0.2889]], "relaxed_in": "r²SCAN+rVV10", "before_relaxation": {"source": "a calculated one, made by putting other elements into a structure from the Materials Project or the Crystallography Open Database and relaxing it with the learned potential PET-OMat", "space_group": "C2/m", "cell": {"a": 13.158, "b": 7.542, "c": 7.678, "beta": 125.56}, "sites": [["Tl", "4i", 0.2435, 0, 0.7134], ["Pu", "2a", 0, 0, 0], ["Cl", "4i", 0.2302, 0, 0.1283], ["Cl", "8j", 0.0557, 0.2408, 0.2868]]}}, "notes_on_the_results": {"notes": ["Through its 9 Cl, Tl shares faces with 1 Tl and 1 Pu, edges with 4 Tl and 3 Pu, and corners with 6 Tl. Through its 6 Cl, Pu shares faces with 2 Tl, and edges with 6 Tl.", "The formation energy is relative to hcp Tl, distorted δ-Pu (not its usual form, antiferromagnetic in r²SCAN+rVV10, unlike the real metal) and Cl₂ molecules.", "Another structure of this formula, one built by analogy with a form of Tl₂PuBr₆, in space group P2_1/c, lies 1 meV per atom below the crystal, which counts as a tie, and has nearly the same volume.", "The magnetic order is undecided, since the lowest states are too close to rank with confidence. The spins lie 7.0 Å or more apart and hardly couple, so they would be paramagnetic at all but the lowest temperatures.", "The gap depends on the order: in r²SCAN+rVV10 and on the same k-points, another state, with opposed spins and no net moment, has a gap that is 0.07 eV wider.", "The band gap is indirect, from Γ to the zone-boundary point k = (0, 0, 0.5). Both edges of the gap belong to the majority spin. The least direct gap within one spin lies at a point near k = (0.11, 0.33, −0.33). r²SCAN puts the filled 5f levels of plutonium too high and the empty ones too low, so the real gap may be much wider than r²SCAN's, as it was by 1.5 to 2 eV in our tests of three dioxides. Here k is in the reciprocal axes of the conventional cell."]}, "run_times": {"relaxation_and_ground_state": ["The learned potential PET-OMat, first guess at the structure, which DFT may not use (9 atoms): 7 s on 4 vCPUs (AMD EPYC).", "r²SCAN+rVV10 single point, 5 runs (9 atoms, spin-polarised): from 31 s (48 k-points, light settings) to 77 s (3×3×3 k-mesh) on 4 vCPUs, summing to 4.3 min.", "r²SCAN+rVV10 single point, 10 runs (spin-polarised, light settings): from 12 s (18 atoms, 24 k-points) to 87 s (18 atoms, 54 k-points) on 16 vCPUs, summing to 5.8 min.", "r²SCAN+rVV10 relaxation, 5 runs (spin-polarised): from 40 s (9 atoms, 144 k-points, 2 steps) to 2.3 min (9 atoms, 3×3×3 k-mesh, 12 steps) on 16 vCPUs, summing to 7.6 min.", "r²SCAN+rVV10 single point with band energies, 3 runs (9 atoms, 144 k-points, spin-polarised): from 34 s (bands at 50 k-points) to 60 s (bands at 78 k-points) on 16 vCPUs, summing to 2.2 min.", "r²SCAN+rVV10 single point with band energies (9 atoms, 3×3×3 k-mesh, bands at 16 k-points, spin-polarised): 77 s on 4 vCPUs (AMD EPYC).", "r²SCAN+rVV10+SOC single point with band energies (9 atoms, 3×3×3 k-mesh, bands at 16 k-points): 87 s on 16 vCPUs (Intel Xeon).", "Together these used 4.9 vCPU-hours."]}}